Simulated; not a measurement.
{"fragment": "SiH3SiHSiH3", "formula": "Si3H7", "covered_by": "Ir*, 30 in the cell, or 19.1 a nm²", "face": "IrSi(011)", "about": "Part of a network of reactions for the thermal atomic layer deposition of IrSi on itself. The slab was cut from the crystal at rev-vdW-DF2's lattice (a = 5.556, b = 3.295, c = 6.265 Å), and is 7.4 Å thick, with its lowest 50% of atoms held and Si outermost. In rev-vdW-DF2 it had the lowest surface energy, by only 1 to 3%, of 38 endings of 9 low-index faces that aren't polar, each in its smallest cell, at chemical potentials midway between those of the film's equilibria with its two neighbouring solids. In rev-vdW-DF2's tests of this slab with Cl, CO and an adatom, a finer k-mesh than the energies' moved an energy of adsorption by up to 0.03 eV (1.6%), and more held layers by 0.07 eV (4.1%), where the percentages are of those energies' mean size.", "method": "Plane-wave PAW DFT in our DFT code. rev-vdW-DF2 made the structures and vibrations, from starts that learned potentials proposed, and r²SCAN+rVV10, optB88-vdW and RPBE are single points on those structures. optB88-vdW is close kin to rev-vdW-DF2, so their agreement shows little. RPBE has no dispersion, so it binds large fragments too weakly, to the slab and to each other. A star marks what is adsorbed. Energies are electronic, with no zero-point energy unless they say so. PET-MAD ran with D3 dispersion. The slab is Ir48Si48, with its lowest 48 atoms held, in a cell of 1.57 nm² by 27.5 Å, with a dipole correction. Its k-mesh is 2×2 shifted for structures and 2×2 shifted for energies, which are extrapolated from a Gaussian smearing of 0.2 eV. Each energy had a search for lower electronic states. rev-vdW-DF2's also tested for a magnet, and the other methods have spin only where it found one. In a bond or a structure the slab's atoms are marked (s) and the layer's (l), and z is from the slab's highest atom under the layer alone. Atoms count as bonded within 1.22 times the sum of their covalent radii plus 0.1 Å, and hollows of different stacking aren't told apart. The layer serves as the surface. Its atoms stay near their places in the lowest arrangement found in which all touch the slab, and none of the slab's moves by over about 1.8 Å. Each energy is taken against that layer alone. Whatever the equation names is added to the whole layer. Whether such a layer would form, or last at a process's temperature, isn't tested here.", "the_layer_alone_in_rev-vdW-DF2": {"copies_by_their_bonds": {"Ir to 1 Si": 10, "Ir to 1 Ir and 2 Si": 6, "no bond to the slab": 4, "Ir to 1 Ir": 2, "Ir to 1 Ir and 1 Si": 2, "Ir to 2 Ir and 1 Si": 2, "Ir to 4 Ir and 2 Si": 2, "Ir to 4 Ir and 3 Si": 2}, "contacts_of_bonding_length_between_copies": {"Ir–Ir": 92}}, "known_errors": ["Against 9 binding energies of H, O and small molecules on Ru, Rh and Ir, derived from measurements, the mean absolute error was 0.33 eV (29% of the mean size) in rev-vdW-DF2, 0.49 (43%) in r²SCAN+rVV10, 0.33 (29%) in optB88-vdW and 0.29 (25%) in RPBE. In rev-vdW-DF2, all of them were too strong. RPBE's error is mostly that of NH₃ and two alkanes, which it binds too weakly or not at all. In rev-vdW-DF2, 7 differences between them of over 0.2 eV (0.61 on average) were 25% off, and 100% had the right sign. So rev-vdW-DF2 missed our pass mark (0.2 eV and 25%, with differences under 50% off and 85% right in sign). Trends between faces are barely tested. No measured case had a halogen, a precursor or a large ligand, or was on Mo or a compound.", "That check is of clean faces. Among spectators only two values were checked, water's binding among O on Ru and CO's barrier to burning among O on Rh (with 0.44 of a layer, against the measured 0.5), and the mean absolute error was 0.18 eV (20% of the mean size) in rev-vdW-DF2, 0.33 (37%) in r²SCAN+rVV10, 0.18 (21%) in optB88-vdW and 0.27 (30%) in RPBE. These are too few for a pass.", "A lower arrangement may exist. A fragment that is no step's reactant has seldom had such a start.", "Of 161 random states and tops on covered faces, a search twice as long from another seed found one lower by over 0.1 eV for 29 (18%), by 1.12 eV at most, and only a higher one for 25. It found one for 1 of the 2 that had none.", "In 14 random cases with no spin in the narrower cells, VASP's r²SCAN+rVV10 gave the saddles' heights over their two ends within 0.008 eV of this program's on average (1.0% of their mean size), and 0.04 eV at worst."], "search": "The learned potential PET-MAD relaxed 112 starts. Another learned potential relaxed the lowest again, with more starts. DFT relaxed 2 of the proposed structures.", "outcome": "No minimum was found in which it and the layer both stay whole. In rev-vdW-DF2 the lowest of the starts that broke gave 3 SiH* + 4 H*.", "run_times": ["a search for a fragment's layers with the learned potential PET-MAD (132 atoms): 4,849 s on 16 vCPUs (AMD EPYC).", "anneals by molecular dynamics, and relaxations with a learned potential, and not DFT (126 atoms): 136 s on one shared H100.", "relaxations with a learned potential, and not DFT, 2 runs (126 to 136 atoms): 2 to 33 s each on one shared H100.", "rev-vdW-DF2 relaxation of a slab in our DFT code, 6 runs (126 to 136 atoms): 438 to 1,753 s each on 16 vCPUs (AMD EPYC, Intel Xeon).", "rev-vdW-DF2 single point on a slab in our DFT code, with a search for lower electronic states, 3 runs (126 atoms): 56 to 1,202 s each on 16 vCPUs (AMD EPYC, Intel Xeon).", "a search for a fragment's poses with the learned potential PET-MAD (136 atoms): 802 s on 16 vCPUs (AMD EPYC).", "r²SCAN+rVV10 single point on a slab in our DFT code, with a search for lower electronic states (126 atoms): 240 s on 16 vCPUs (AMD EPYC).", "optB88-vdW single point on a slab in our DFT code, with a search for lower electronic states (126 atoms): 52 s on 16 vCPUs (AMD EPYC).", "RPBE single point on a slab in our DFT code, with a search for lower electronic states (126 atoms): 150 s on 16 vCPUs (Intel Xeon)."]}